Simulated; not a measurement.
{"formula": "K2Np2O7", "space_group": "Imma", "property": "relaxed structure and formation energy", "method": {"name": "r²SCAN+U (U = 1 eV on Np)", "program": "dft", "known_error": "On 18 oxides and halides of Np and Pu in our tests, each left out of the fit of its elements' energies, it missed measured formation enthalpies by 0.04 eV per atom on average, but, partly against estimated enthalpies, it put some halides 0.05 to 0.27 too low."}, "notes": ["A learned potential took the relaxation's first steps, and DFT finished it. No distortion of lower symmetry was looked for, except any that an order of spins or orbitals brings, so the crystal may be unstable against one.", "The values with spin–orbit coupling rest on a further run, with no atom moved and the spins started along c. All the others leave it out.", "The hull is built from a list of measured and predicted phases of these elements, in the same method. Most of those were relaxed by a learned potential and then loosely by DFT, which in a few left the potential's cell as it was.", "The energies of the metals with a U, and of O₂, F₂ and Cl₂, each have a shift that is fitted to measured formation enthalpies.", "A label such as K1 counts that element's sites, in the structure's order.", "The formation energy is relative to bcc K, Np's fitted energy and O₂'s fitted energy.", "The moments on neptunium are the spins alone, without the orbital moment, which opposes the spin and is usually as large or larger. The real moments on neptunium, and their order, may be quite different, or they may vanish.", "Neptunium has no stable isotope, so this crystal is radioactive.", "The formation energy isn't corrected for spin–orbit coupling.", "In our tests on NpO₂ and PuO₂, the gap in r²SCAN+U was 0.9 to 1.4 eV too narrow (against the measured gaps in McCleskey et al., J. Appl. Phys. 113, 013515, 2013).", "With spin–orbit coupling a gap in r²SCAN+U is usually too narrow, so it needn't be nearer the real one than the gap without.", "r²SCAN+U can choose the wrong magnetic order, or give one to a crystal that really has none."], "caution": "Some of these results are doubtful; see the notes after them.", "values": {"formation_energy_eV_per_atom": -2.816, "energy_above_hull_meV_per_atom": 0, "band_gap_eV": 2.21, "gap_is_direct": false, "least_direct_gap_eV": 2.27, "density_g_per_cm3": 6.05, "volume_Å3_per_atom": 16.57, "magnetic_order": "ferrimagnetic", "kind_of_order_is_decided_in_this_method": true, "net_moment_μB_per_formula_unit": 0.0, "band_gap_with_spin_orbit_eV": 1.73, "dimensions_of_bonding": 3, "is_polar": false, "nearest_neighbours_Å": {"Np–O": 1.84, "K–O": 2.62}, "neighbours": {"K1": "8 O (2 at 2.62, 4 at 2.83 and 2 at 3.10 Å) [KO₈ hexagonal bipyramid]", "K2": "8 O (4 at 2.79 and 4 at 3.06 Å)", "Np1": "6 O (2 at 1.84 and 4 at 2.21 Å, the nearest two 180° apart) [NpO₆ octahedron, uneven bonds, angles 85 to 95°]", "Np2": "6 O (4 at 2.03 and 2 at 2.12 Å) [NpO₆ octahedron]", "O1 and O3": "2 Np at 2.03 to 2.21 Å (140 to 144° apart) and 2 K at 2.83 to 3.10 Å", "O2": "1 Np at 1.84 Å and 3 K (1 at 2.62 and 2 at 2.79 Å)"}, "shortest_distances_of_other_pairs_Å": {"K–K": 3.99, "K–Np": 3.99, "Np–Np": 3.99}, "lowest_mixture_of_other_formulas": [{"formula": "K2NpO4", "space_group": "I4/mmm", "share_of_atoms": 0.53, "formation_energy_eV_per_atom": -2.67, "structure_is_from": "the Materials Project"}, {"formula": "KNp6O18", "space_group": "P1", "share_of_atoms": 0.379, "formation_energy_eV_per_atom": -2.878, "structure_is_by_analogy": true}, {"formula": "KNpO4", "space_group": "P2_1/c", "share_of_atoms": 0.091, "formation_energy_eV_per_atom": -2.516, "structure_is_from": "Alexandria"}], "energy_above_that_mixture_meV_per_atom": -81}, "measured": ["Measured on K2Np2O7 (phase not stated): formation enthalpy -2932 kJ/mol (298.15 K)."], "structure": {"cell": {"a": 8.068, "b": 11.083, "c": 8.152}, "sites": [["K", "4a", 0, 0, 0], ["K", "4c", 0.25, 0.25, 0.25], ["Np", "4b", 0, 0, 0.5], ["Np", "4d", 0.25, 0.25, 0.75], ["O", "4e", 0, 0.25, 0.8302], ["O", "8h", 0, 0.0802, 0.3028], ["O", "16j", 0.2018, 0.1216, 0.5782]], "relaxed_in": "r²SCAN+U (U = 1 eV on Np)", "before_relaxation": {"source": "a calculated one from the Alexandria database", "space_group": "Imma", "cell": {"a": 8.096, "b": 11.18, "c": 8.281}, "sites": [["K", "4a", 0, 0, 0], ["K", "4c", 0.25, 0.25, 0.25], ["Np", "4b", 0, 0, 0.5], ["Np", "4d", 0.25, 0.25, 0.75], ["O", "4e", 0, 0.25, 0.8307], ["O", "8h", 0, 0.0818, 0.3027], ["O", "16j", 0.1994, 0.121, 0.5807]]}}, "notes_on_the_results": {"notes": ["Through its 6 O, Np1 shares corners with 4 Np (Np–O–Np 140°). Through its 6 O, Np2 shares corners with 6 Np (Np–O–Np 140 to 144°). That count leaves out K.", "Another structure of this formula, one built by analogy with a form of K₂U₂O₇, in space group P2_1/c, lies 2 meV per atom above the crystal, which counts as a tie, and has nearly the same volume.", "The relaxed crystal is itself among the listed phases, one from Alexandria.", "Occupations of the f shells' natural orbitals, out of 1 for each spin, with U = 1 eV on Np: Np1, majority 1.00, 0.57, 0.27, 0.26, 0.16, 0.14, 0.08 and minority 0.50, 0.22, 0.21, 0.12 × 2, 0.08, 0.00; Np2, majority 1.00, 0.39, 0.38, 0.30, 0.14 × 2, 0.13 and minority 0.28, 0.27, 0.22, 0.13 × 2, 0.12, 0.00. These 5f orbitals are found without spin–orbit coupling, which would mix them, so the real states are combinations of them.", "The electrons with a U may settle in several states, and this is the lowest that a search found in this cell.", "The band gap runs from the top of the valence bands at Γ in the spin of the negative moments to the bottom of the conduction bands at Γ in the other. The least direct gap within one spin lies at Γ."]}, "run_times": {"relaxation_and_ground_state": ["The learned potential PET-OMat, first guess at the structure, which DFT may not use (22 atoms): 13 s on 4 vCPUs (AMD EPYC).", "r²SCAN+U single point, 10 runs (22 atoms): from 34 s (3×3×3 k-mesh, light settings) to 1.9 min (3×3×3 k-mesh, spin-polarised) on 4 vCPUs (Intel Xeon), summing to 12 min.", "r²SCAN+U single point, 12 runs (spin-polarised): from 52 s (22 atoms, 3×3×3 k-mesh, light settings) to 9.0 min (44 atoms, 64 k-points) on 16 vCPUs, summing to 29 min.", "r²SCAN+U search for the lowest filling of the orbitals, 2 runs (22 atoms, 2×2×2 k-mesh, spin-polarised, light settings): 73 s to 4.5 min each on 4 vCPUs (Intel Xeon).", "r²SCAN+U relaxation (22 atoms, 3×3×3 k-mesh, spin-polarised, 6 steps): 2.1 min on 16 vCPUs (Intel Xeon).", "r²SCAN+U single point with band energies, 3 runs (22 atoms, spin-polarised): from 26 s (16 k-points, bands at 14 k-points) to 92 s (128 k-points, bands at 17 k-points) on 16 vCPUs (Intel Xeon), summing to 3.4 min.", "r²SCAN+U+SOC single point with band energies, 2 runs (22 atoms, 16 k-points): 3.5 min (bands at 14 k-points) and 22 min (with a search for the band edges over many further k-points) on 16 vCPUs (Intel Xeon).", "Together these used 17 vCPU-hours."]}}